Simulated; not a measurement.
{"formula": "Mg4Pd5Al", "space_group": "P4/mmm", "property": "relaxed structure and formation energy", "method": {"name": "r²SCAN", "program": "dft", "known_error": "On alloys and other crystals with few anions or none in our tests, it missed measured formation enthalpies by 0.05 eV per atom and volumes by 1.5% on average. Its competing phases and elements may have used any of our builds. Put on one zero, their energies agreed within 0.13 meV per atom in nine of ten, but about one magnetic run in fifty ended in another state."}, "notes": ["A learned potential took the relaxation's first steps, and DFT finished it. No distortion of lower symmetry was looked for, except any that an order of spins or orbitals brings, so the crystal may be unstable against one.", "The hull is built from a list of measured and predicted phases of these elements, in the same method. Most of those were relaxed by a learned potential and then loosely by DFT, which in a few left the potential's cell as it was.", "In our tests the cohesive energies of 22 transition metals missed by 0.4 eV per atom on average, and a compound carries its elements' errors in proportion.", "The states at the Fermi level are averaged over about 0.1 eV.", "A label such as Mg1 counts that element's sites, in the structure's order.", "The formation energy is relative to hcp Mg, fcc Pd (ferromagnetic in r²SCAN, unlike the real metal; the moments lower that metal by about 10 meV per Pd atom) and fcc Al."], "structure": {"cell": {"a": 3.042, "c": 16.66}, "sites": [["Mg", "2g", 0, 0, 0.102], ["Mg", "2g", 0, 0, 0.3049], ["Pd", "1c", 0.5, 0.5, 0], ["Pd", "2h", 0.5, 0.5, 0.2039], ["Pd", "2h", 0.5, 0.5, 0.4115], ["Al", "1b", 0, 0, 0.5]], "relaxed_in": "r²SCAN", "before_relaxation": {"source": "a calculated one from the Alexandria database", "space_group": "P4/mmm", "cell": {"a": 3.158, "c": 15.848}, "sites": [["Mg", "2g", 0, 0, 0.1011], ["Mg", "2g", 0, 0, 0.3028], ["Pd", "1c", 0.5, 0.5, 0], ["Pd", "2h", 0.5, 0.5, 0.2028], ["Pd", "2h", 0.5, 0.5, 0.4093], ["Al", "1b", 0, 0, 0.5]]}}, "values": {"formation_energy_eV_per_atom": -0.767, "energy_above_hull_meV_per_atom": 2, "cohesive_energy_eV_per_atom": 3.86, "band_gap_eV": 0.0, "states_at_fermi_level_per_eV_per_atom": 0.31, "unenhanced_sommerfeld_coefficient_mJ_per_K2_per_mol_of_atoms": 0.73, "density_g_per_cm3": 7.07, "volume_Å3_per_atom": 15.42, "magnetic_order": "none", "dimensions_of_bonding": 3, "is_polar": false, "nearest_neighbours_Å": {"Pd–Al": 2.61, "Mg–Pd": 2.73}, "neighbours": {"Mg1": "8 Pd at 2.74 Å and 4 Mg at 3.04 Å", "Mg2": "8 Pd (4 at 2.73 and 4 at 2.79 Å) and 4 Mg at 3.04 Å", "Pd1": "8 Mg at 2.74 Å and 4 Pd at 3.04 Å", "Pd2": "8 Mg (4 at 2.73 and 4 at 2.74 Å) and 4 Pd at 3.04 Å", "Pd3": "4 Al at 2.61 Å, 4 Mg at 2.79 Å and 5 Pd (1 at 2.95 and 4 at 3.04 Å)", "Al": "8 Pd at 2.61 Å and 4 Al at 3.04 Å"}, "shortest_distances_of_other_pairs_Å": {"Mg–Al": 3.25}, "lowest_mixture_of_other_formulas": [{"formula": "Mg5Pd6Al", "space_group": "Immm", "share_of_atoms": 0.9, "formation_energy_eV_per_atom": -0.761, "structure_is_from": "Alexandria"}, {"formula": "MgPd2Al", "space_group": "P4/mmm", "share_of_atoms": 0.1, "formation_energy_eV_per_atom": -0.838, "structure_is_from": "Alexandria"}], "energy_above_that_mixture_meV_per_atom": 2}, "notes_on_the_results": {"notes": ["Another structure of this formula, one from Alexandria in space group P4/mmm too, lies 5 meV per atom above the crystal, which counts as a tie, and has nearly the same volume.", "No lower state came from starting with parallel spins."]}, "run_times": {"relaxation_and_ground_state": ["The learned potential PET-MAD, first guess at the structure, which DFT may not use (10 atoms): 11 s on 4 vCPUs (AMD EPYC).", "r²SCAN single point, 5 runs (10 atoms): from 10 s (256 k-points, light settings) to 18 s (576 k-points) on 4 vCPUs (AMD EPYC), summing to 74 s.", "r²SCAN relaxation (10 atoms, 288 k-points, 8 steps): 16 s on 16 vCPUs (AMD EPYC).", "r²SCAN single point with band energies (10 atoms, 324 k-points, bands at 162 k-points): 11 s on 16 vCPUs (AMD EPYC).", "Together these used 13 vCPU-minutes."]}}